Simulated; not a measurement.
{"formula": "Mg3AuGa", "space_group": "C2/m", "property": "optical response and colour of a metal", "method": {"name": "r²SCAN", "program": "dft", "known_error": "In our tests on 21 metals, its reflectance near 633 nm missed the measured one by 4 percentage points in the median, but by 19 to 28 in copper, TiN and AuAl₂, and in an earlier test by 38 in VN."}, "notes": ["The spectrum is that of independent particles, without local fields or spin–orbit coupling. The free electrons' damping isn't calculated, but taken as 0.1 eV. The transitions between bands are smeared by 0.1 eV, and their lifetimes, which would smooth peaks and dips, are left out.", "A reflectance is a flat surface's at normal incidence, and the colour is that of its mirror reflection in daylight. They and ε are means over polarisations. The film is free-standing and has that mean ε, and the sunlight is AM1.5G. The sphere is far smaller than the wavelength, and a value for a range is a mean over photon energy. The dip is the lowest clear local minimum from 390 to 750 nm, and its place is only rough.", "r²SCAN puts the filled d bands of Au too high, so any transitions from them begin too low, in a true metal by some tenths of an eV.", "The lowest plasmon is taken as the first energy at which ε₁ rises through zero with an ε₂ under 2, or under 5 if that zero is sharp. The strongest peak of energy loss can lie far higher. Over 8 eV ε₁ often grazes zero, so the plasmon can be many eV wide, and another zero could have counted. Its energy hasn't been tested against measurement."], "structure": {"cell": {"a": 9.732, "b": 4.391, "c": 9.655, "beta": 107.6}, "sites": [["Mg", "4i", 0.0967, 0, 0.3992], ["Mg", "4i", 0.2475, 0, 0.7527], ["Mg", "4i", 0.404, 0, 0.0946], ["Au", "4i", 0.1204, 0, 0.1187], ["Ga", "4i", 0.3886, 0, 0.3882]], "relaxed_in": "r²SCAN", "starting_structure": "a calculated one from the Alexandria database"}, "values": {"unscreened_plasma_energy_of_free_electrons_eV": 6.07, "least_unscreened_plasma_energy_over_polarisations_eV": 4.54, "polarisation_of_plasmon_and_onset": "in the direction in which the crystal conducts best", "lowest_plasmon_eV": 11.39, "interband_onset_eV": null, "reflectance_percent": {"450 nm": 73, "550 nm": 76, "633 nm": 70, "650 nm": 69}, "permittivity_at_633_nm": {"ε1": -12, "ε2": 20}, "dip_in_reflectance": {"wavelength_nm": 650, "reflectance_percent": 69}, "interband_ε2": {"0.5 eV": 131, "0.75 eV": 68, "1 eV": 42, "1.25 eV": 29, "1.5 eV": 23, "2 eV": 21, "3 eV": 8.8, "5 eV": 2.9}, "plasmonic_quality_−ε1/ε2_at_633_nm": 0.58, "colour_CIELAB": {"L*": 89, "a*": -3, "b*": 1, "C*": 3}, "sunlight_absorbed_by_an_opaque_piece_percent": 23, "daylight_through_a_10_nm_film_percent": 18, "width_of_hyperbolic_range_eV": 0.0, "absorption_of_a_small_sphere_in_water_um2_per_um3": {"400 to 700 nm": 11, "700 to 1350 nm": 3.1}, "mean_interband_ε2_from_800_to_2500_nm": 51}, "ground_state": {"method": "r²SCAN", "program": "dft", "energy_above_hull_meV_per_atom": 69, "magnetic_order": "none"}, "notes_on_the_results": {"notes": ["The free electrons' plasma energy is 6.07 eV (7.2 at 49° from c, 6.2 along b and 4.5 at 32° from a). The plasmon is given for light polarised in the direction in which the crystal conducts best. With the transitions between bands, the lowest plasmon lies at 11.39 eV, where that polarisation's ε₁ rises through zero and ε₂, with the free electrons' part, is 0.64.", "For light polarised in the direction in which the crystal conducts best, the ε₂ of the transitions between bands is already over 1 at 0.3 eV, the lowest energy that is looked at, so no onset is given. A clear window, in which it stays under 1 just above the plasmon, is looked for only where the plasmon lies under 5 eV.", "At 633 nm, by axis, ε is −26 + 11i at 48° from a, −11 + 26i at 30° from c and 2.2 + 24i along b. Depending on the polarisation, the reflectance runs from 55 to 87%, a contrast of 32 points.", "The absorption of a small sphere of it in water has no strong, clear peak between 0.5 and 5 eV, but rises to 179 μm² per μm³ by 5 eV. The sphere's plasmon needs ε₁ near −3.5 and a small ε₂.", "From 1.91 eV to 2.03 eV, ε₁ is negative for one polarisation and positive for another. But to count as hyperbolic it has to be larger in size than ε₂ in both, and no such range is 0.05 eV wide. Within that stretch it comes nearest at 1.96 eV, where ε is −26 + 11i at 48° from a and 2.2 + 25i along b."]}, "run_times": {"this_property": ["r²SCAN single point with independent-particle optics (10 atoms, 300 k-points, 121 bands, k·p interpolation between the k-points): 2.3 min on 4 vCPUs (AMD EPYC)."]}}